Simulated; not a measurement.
{"reaction": "[AlMe2(vinyl)]2 → 2 AlMe2(vinyl)", "what": "Splitting the dimer of dimethyl(vinyl)aluminium, in the gas", "ligands": {"Me": "methyl", "vinyl": "vinyl"}, "about": "Each species is calculated as one uncharged molecule in vacuum, in its lowest form found, whatever its form in a real solid, liquid or vapour. Molecules are chosen to fill series, and some have never been made.", "series": ["Splitting the dimer of MMe2(vinyl), in the gas", "Splitting the dimer of Al(vinyl)Z2, in the gas", "Splitting the dimer of AlMe2Z, in the gas"], "method": {"program": "The DFT code, in Gaussian basis sets, with all electrons and scalar relativity (X2C).", "structures": "Shapes, conformers and spins were searched with the learned potential OrbMol-v2. The lowest few of each spin were then relaxed in PBE0-D3(BJ), which also gave the harmonic vibrations. That used x2c-TZVPPall on C and H, and the energies' basis on other atoms.", "energies": "Single points on those structures, each with a search for lower electronic states, in x2c-TZVPPall (quadruple zeta from K on) with added diffuse functions, and with no counterpoise correction. Open shells are unrestricted, and so is a singlet where that lowers it. Each species has the spin that is lowest in ωB97M-V, which is the main method. ωB97M(2) is a double hybrid.", "CCSD(T)": "On restricted Hartree–Fock orbitals, in x2c-TZVPPall, plus MP2's change on going to x2c-QZVPPall with added diffuse functions. Hf to Hg instead have cc-pwCVTZ-PP and cc-pwCVQZ-PP, with core potentials. The valence is correlated, with any shells just under it, and the rest is frozen. It isn't extrapolated to a complete basis.", "thermal_terms": "An ideal gas at 1 bar, of rigid rotors with PBE0-D3(BJ)'s unscaled harmonic vibrations. The entropy of modes under about 100 cm⁻¹ is damped by Grimme's formula. Only one conformer counts, so entropies and free energies of floppy molecules are rough. All the methods share these terms, and the spin–orbit shift.", "charges_and_bond_orders": "Intrinsic charges and spin populations come from the DFT code's own form of intrinsic atomic orbitals, and bond orders are Wiberg–Mayer indices in similar orbitals.", "spin_orbit_coupling": "Only degenerate radicals' first-order lowering is counted, from their PBE0 orbitals, or for a free atom from the DFT code's built-in PBE atom."}, "check_against_measurements": "This reaction counts as unchecked, as the check had too few cases like it. On 20 measured enthalpies of splitting dimers (halides of Li, Na, K, Al, Ga, In, Sn and Fe, and Al2Me6), ωB97M-V is off by a mean of 5 kJ/mol (3.1%), and passes the marks that were set beforehand.", "check_of_the_search": "Of 139 random reactions that were searched again, with 2.5 times the effort and other random starts, 0 of 263 species and 2 of 32 saddles came out over 4 kJ/mol lower. The largest fall in a barrier was 41 kJ/mol (13%). The reaction enthalpies moved by a mean of 0.1 kJ/mol (0.04%). That leaves out 1 whose repeat hadn't ended.", "products_less_reactants": {"enthalpy_at_298_K_kJ_per_mol": {"ωB97M-V": 114.1, "PBE0-D3(BJ)": 125.2, "r²SCAN-D4": 129.3, "ωB97M(2)": 110.3, "CCSD(T)": 112.6}, "agreement": "The 5 values agree on its sign. They span 19 kJ/mol, or 17% of ωB97M-V's.", "its_parts_kJ_per_mol": {"ωB97M-V electronic energy": 120.8, "spin–orbit shift": 0.0, "PBE0-D3(BJ) zero-point energy": -9.4, "heating to 298 K": 2.7}, "PBE0-D3(BJ)_entropy_at_298_K_J_per_mol_K": 222, "ωB97M-V_Gibbs_energy_at_1_bar_kJ_per_mol": {"298 K": 48, "500 K": 5, "700 K": -35}, "D3(BJ)_dispersion's_part_of_PBE0's_value_kJ_per_mol": 26.9}, "ceilings_on_the_rate": {"method": "A rough ceiling, as no path was searched: the equilibrium constant, times the rate at which the two products would rejoin if every collision of hard spheres 5 Å across did so, and at most kT/h. A barrier to rejoining, a change of spin or the need to line up makes the real rate lower, perhaps by powers of ten. It's the forward rate alone, in the high-pressure limit, so a small molecule at a reactor's pressure can be far slower, and a surface far faster. The rates aren't checked against measurements, and an error of 10 kJ/mol changes one 8-fold at 300 °C. The methods share their entropies, whose error can be tenfold too, and isn't in the spread.", "200 °C": {"log10_of_the_rate_per_s": {"ωB97M-V": 8.3, "PBE0-D3(BJ)": 7.0, "r²SCAN-D4": 6.6, "ωB97M(2)": 8.7, "CCSD(T)": 8.4}, "spread_across_methods_in_powers_of_ten": 2.1, "in_ωB97M-V": {"set_by": "the products' parting", "ΔH_kJ_per_mol": 112, "log10_of_the_prefactor_of_exp(−ΔH/RT)_per_s": 20.6}}, "300 °C": {"log10_of_the_rate_per_s": {"ωB97M-V": 10.3, "PBE0-D3(BJ)": 9.3, "r²SCAN-D4": 8.9, "ωB97M(2)": 10.7, "CCSD(T)": 10.4}, "spread_across_methods_in_powers_of_ten": 1.7, "in_ωB97M-V": {"set_by": "the products' parting", "ΔH_kJ_per_mol": 110, "log10_of_the_prefactor_of_exp(−ΔH/RT)_per_s": 20.4}}, "400 °C": {"log10_of_the_rate_per_s": {"ωB97M-V": 11.7, "PBE0-D3(BJ)": 10.9, "r²SCAN-D4": 10.5, "ωB97M(2)": 12.0, "CCSD(T)": 11.8}, "spread_across_methods_in_powers_of_ten": 1.5, "in_ωB97M-V": {"set_by": "the products' parting", "ΔH_kJ_per_mol": 109, "log10_of_the_prefactor_of_exp(−ΔH/RT)_per_s": 20.1}}}, "species": [{"species": "[AlMe2(vinyl)]2", "name": "dimethyl(vinyl)aluminium dimer", "formula": "C8H18Al2", "spin": "singlet", "starts_relaxed": {"by the learned potential": 64, "by DFT, until clearly higher": 3}, "in_PBE0-D3(BJ)": {"bonds_to_the_centre": [{"ligand": "Me", "count": 4, "distances_Å": {"Al–C": 1.961}, "bond_order": 0.82, "relaxed_force_constant_N_per_m": 222, "ligand's_intrinsic_charge_e": -0.39}, {"ligand": "vinyl", "count": 2, "binds": "bridging", "distances_Å": {"Al–C": [2.122, 2.124]}, "sum_of_those_bonds'_orders": 0.9, "ligand's_intrinsic_charge_e": -0.28}], "angles_degrees": {"C–Al–C": [101, 104, 110, 111, 124]}, "distance_between_the_centres_Å": 2.644, "bond_order_between_the_centres": 0.17, "centre's_charge_e": {"intrinsic": 1.04, "Bader": 2.33}, "dipole_moment_D": 0.26, "highest_filled_level_eV": -7.38, "orbital_gap_eV": 6.04, "zero_point_energy_kJ_per_mol": 599.9, "entropy_at_298_K_J_per_mol_K": 542, "strongest_harmonic_infrared_bands_[cm⁻¹,km/mol]": [[406, 175], [478, 75], [712, 581], [1432, 53], [3112, 110]], "atoms_Å": "Al 0.000 0.000 0.000; C -0.465 1.455 1.230; H -1.245 1.183 1.947; H -0.822 2.332 0.683; H 0.408 1.770 1.809; C 1.357 0.147 -1.407; H 1.461 -0.778 -1.980; H 1.107 0.945 -2.113; H 2.337 0.383 -0.983; C 0.784 -1.573 2.391; C 0.552 -1.740 1.083; H 0.126 -0.969 3.010; H 1.628 -2.025 2.907; H 1.275 -2.365 0.556; Al -1.460 -2.139 0.533; C -2.668 -1.771 2.034; H -2.570 -0.758 2.431; H -2.481 -2.461 2.862; H -3.713 -1.901 1.736; C -1.376 -3.855 -0.412; H -0.636 -3.848 -1.217; H -1.112 -4.669 0.270; H -2.344 -4.104 -0.856; C -2.823 0.066 -0.912; C -1.731 -0.704 -1.009; H -3.124 0.505 0.036; H -3.465 0.296 -1.760; H -1.521 -1.094 -2.007"}}, {"species": "AlMe2(vinyl)", "name": "dimethyl(vinyl)aluminium", "formula": "C4H9Al", "spin": "singlet", "starts_relaxed": {"by the learned potential": 32, "by DFT, until clearly higher": 1}, "in_PBE0-D3(BJ)": {"bonds_to_the_centre": [{"ligand": "Me", "count": 2, "distances_Å": {"Al–C": 1.954}, "bond_order": 0.83, "relaxed_force_constant_N_per_m": 229, "ligand's_intrinsic_charge_e": -0.39}, {"ligand": "vinyl", "count": 1, "distances_Å": {"Al–C": 1.949}, "bond_order": 0.82, "relaxed_force_constant_N_per_m": 239, "ligand's_intrinsic_charge_e": -0.36}], "angles_degrees": {"C–Al–C": [117, 121]}, "centre's_charge_e": {"intrinsic": 1.14, "Bader": 2.3}, "dipole_moment_D": 0.04, "highest_filled_level_eV": -7.61, "orbital_gap_eV": 6.54, "zero_point_energy_kJ_per_mol": 295.3, "entropy_at_298_K_J_per_mol_K": 382, "strongest_harmonic_infrared_bands_[cm⁻¹,km/mol]": [[677, 78], [707, 119], [751, 178], [1217, 62], [3100, 50]], "atoms_Å": "Al 0.000 0.000 0.000; C 1.423 -0.357 -1.291; H 2.127 0.471 -1.394; H 1.013 -0.571 -2.284; H 1.996 -1.244 -1.002; C -1.439 -1.289 0.312; H -1.343 -1.749 1.301; H -2.423 -0.813 0.287; H -1.442 -2.098 -0.422; C -0.990 1.872 1.945; C -0.027 1.644 1.047; H -1.791 1.157 2.118; H -1.036 2.773 2.552; H 0.730 2.422 0.948"}}], "notes_on_the_results": {"remarks": ["The dimer is bridged by 2 vinyl."]}, "run_times": ["search over shapes, conformers and spins, with the learned potential OrbMol-v2, 2 runs (14 to 28 atoms): 111 to 511 s each on 4 vCPUs (AMD EPYC).", "PBE0-D3(BJ) relaxations and vibrations, in the DFT code (28 atoms): 280 s on 16 vCPUs (AMD EPYC).", "single points in four functionals, with PBE0's charges and bond orders, in the DFT code (28 atoms): 110 s on 16 vCPUs (AMD EPYC).", "PBE0-D3(BJ) relaxations and vibrations, in the DFT code (14 atoms): 112 s on 4 vCPUs (AMD EPYC).", "single points in four functionals, with PBE0's charges and bond orders, in the DFT code (14 atoms): 94 s on 4 vCPUs (AMD EPYC).", "CCSD(T) in a triple-zeta basis, and MP2 in a quadruple-zeta one, in the DFT code (28 atoms): 27 s on one H200.", "CCSD(T) in a triple-zeta basis, and MP2 in a quadruple-zeta one, in the DFT code (14 atoms): 37 s on 16 vCPUs (AMD EPYC)."]}